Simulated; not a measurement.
{"formula": "SrSnF6", "space_group": "R-3", "property": "band gap under pressure", "method": {"name": "r²SCAN, from cells of slightly less and more volume with the shape and atoms relaxed, at 0 K", "program": "dft", "known_error": "In our tests of r²SCAN on nine mostly stiff crystals without moments, the gap's dE/d ln V was on average 1.0 eV from the measured one and its dE/dP 7 meV per GPa, though a soft crystal's error per GPa can be many times that."}, "notes": ["The slopes leave out spin–orbit coupling, which can change them.", "The remaining notes are on the crystal's structure and ground state.", "The gap of a halide in r²SCAN is typically 25 to 35% too narrow, by our tests."], "caution": "The crystal's structure or ground state is in some doubt; see the notes after the results.", "structure": {"cell": {"a": 6.03, "c": 15.206}, "sites": [["Sr", "3a", 0, 0, 0], ["Sn", "3b", 0, 0, 0.5], ["F", "18f", 0.0353, 0.4504, 0.2416]], "relaxed_in": "r²SCAN", "starting_structure": "a guess, made by putting other elements into another crystal's structure, and relaxing or resizing it with learned potentials"}, "values": {"gap_slope_with_pressure_meV_per_GPa": null, "gap_slope_with_log_volume_eV": null, "least_direct_gap_slope_with_log_volume_eV": null, "hydrostatic_bulk_modulus_GPa": null}, "ground_state": {"method": "r²SCAN", "program": "dft", "energy_above_hull_meV_per_atom": 16, "band_gap_eV": 6.71, "band_gap_with_spin_orbit_eV": 6.7, "magnetic_order": "none"}, "notes_on_the_results": {"notes": ["Under pressure the stress doesn't follow the strain smoothly, as happens near a transition, so the numbers that follow may be far off, and don't count as results. With 2% less and more volume (steps of 0.02 in ln V), and the shape and atoms relaxed, the pressure changes by +0.03 and −0.06 GPa, which is a bulk modulus of 2.4 GPa. Each 1% of volume changes a by 0.54% and c by −0.08%. The r²SCAN gap changes by +3 meV when squeezed and by −6 meV when stretched, so dE/d ln V is −0.22 eV and dE/dP is 92.2 meV per GPa. The gap stays direct, so the least direct gap has nearly the same slope.", "The remaining notes are on the crystal's structure and ground state.", "The crystal lies 16 meV per atom above another structure of this formula, one from our own calculations in space group P4_2/m."]}, "run_times": {"this_property": ["r²SCAN relaxation in a fixed cell, 5 runs (8 atoms, 6×6×6 k-mesh): from 4 s (1 step) to 9 s (4 steps) on 16 vCPUs, summing to 34 s.", "r²SCAN single point with band energies, 3 runs (8 atoms, 4×4×4 k-mesh, bands at 43 k-points): 15 to 16 s each on 4 vCPUs (Intel Xeon), summing to 46 s.", "Together these used 12 vCPU-minutes."]}}